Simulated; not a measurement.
{"formula": "LaYScZn", "space_group": "P4mm", "property": "orbital make-up of the electronic states", "method": {"name": "r²SCAN, with Löwdin's projections of the states", "program": "our DFT code", "known_error": "In our tests on 61 crystals, our DFT code and VASP agreed within 0.05 eV on a centre and 1 point on a share nine times in ten, but another choice of orbitals often changes a share by 10 to 60% of itself, and typically moves a centre by 0.1 eV, or by 0.3 for an early metal's d and 0.7 for a metal's p."}, "notes": ["Our DFT code projects the states on free atoms' orbitals, made orthogonal by Löwdin's method, and our own script averages over energy, so counts and shares are approximate.", "A shell's centre is the mean energy of the middle 80% of its filled states, over all its element's atoms, and its marks are the means around their 10% and 90% points. Its count includes its share of the bonds, so a formally empty shell has one too.", "In our tests against measurement (in arXiv:1505.05245 and arXiv:2007.11150), r²SCAN put the d states of Zn and Cd 1.6 to 3.2 eV too high.", "Densities of states are of both spins, and are converged to about 5%, except beside narrow peaks and in dips. Those at the Fermi level are averaged over about 0.1 eV, so beside a steep edge they take in its tail.", "The rest of the states lies in shells that aren't named, such as most elements' outer s, or in no orbital, as between the atoms. Most metals' empty p shells aren't projected on, so their neighbours' counts and shares take in part of that weight.", "The d shells of La, Y and Sc are wide enough to take in part of the neighbours' states, so their weight in the filled states and at the Fermi level can be too high.", "The f shell of La is empty in the free atom, so its count is mixed in from other states, and its weight in the filled states and at the Fermi level depends much on the projection."], "caution": "The crystal's structure or ground state is in some doubt; see the notes after the results.", "structure": {"cell": {"a": 3.545, "c": 8.474}, "sites": [["La", "1a", 0, 0, 0], ["Y", "1b", 0.5, 0.5, 0.3173], ["Sc", "1b", 0.5, 0.5, 0.7096], ["Zn", "1a", 0, 0, 0.5358]], "relaxed_in": "r²SCAN", "starting_structure": "a calculated one from the Alexandria database"}, "values": {"filled_shells": {"La 5d": {"electrons_per_atom": 2.7, "centre_eV": -0.97, "lower_mark_eV": -2.2, "upper_mark_eV": -0.3}, "La 4f": {"electrons_per_atom": 0.1, "centre_eV": -0.55, "lower_mark_eV": -1.4, "upper_mark_eV": -0.1}, "Y 4d": {"electrons_per_atom": 2.2, "centre_eV": -1.27, "lower_mark_eV": -3.9, "upper_mark_eV": -0.3}, "Sc 3d": {"electrons_per_atom": 1.9, "centre_eV": -1.05, "lower_mark_eV": -3.4, "upper_mark_eV": -0.2}, "Zn 3d": {"electrons_per_atom": 9.9, "centre_eV": -7.14, "lower_mark_eV": -7.2, "upper_mark_eV": -7.0}}, "states_at_the_fermi_level_per_eV_per_atom": 0.68, "mean_states_per_eV_per_atom_in_ranges_from_the_fermi_level": {"−1.5 to 0 eV": 1.04, "−0.3 to 0 eV": 0.86, "0 to 0.3 eV": 0.75, "0 to 1.5 eV": 1.16}, "shares_at_the_fermi_level_percent": {"La 5d": 28, "Sc 3d": 26, "Y 4d": 23, "La 4f": 4, "the rest": 19}, "states_at_the_fermi_level_per_eV_per_atom_of_its_element": {"La 5d": 0.75, "La 4f": 0.096, "Y 4d": 0.64, "Sc 3d": 0.71, "Zn 3d": 0.009}}, "ground_state": {"method": "r²SCAN", "program": "our DFT code", "energy_above_hull_meV_per_atom": 53, "magnetic_order": "antiferromagnetic"}, "notes_on_the_results": {"notes": ["Energies are from the Fermi level, and states are counted down to −12 eV, or −17 for La 5d, Y 4d, Sc 3d and Zn 3d. A shell may have gaps between its marks, so its centre is a mean and needn't be a level. Weight in a distant band can pull a mark far out, and the centre too.", "Within 1.5 eV of the Fermi level the density of states, per eV and atom and averaged over about 0.1 eV, is highest (1.73) at +1.05 eV. Within 1.5 eV of the Fermi level it is lowest (0.68) at the Fermi level.", "The remaining notes are on the crystal's structure and ground state.", "DFT often gives a metal weak moments that the real one lacks, so this one's may not be real."]}, "run_times": {"this_property": ["Our DFT code, r²SCAN single point with density of states, 2 runs (8 atoms, 300 k-points, 1,444-point k-mesh for the density of states, spin-polarised): 72 to 85 s each on 16 vCPUs (AMD EPYC)."]}}